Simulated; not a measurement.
{"series": "Ir(EtCp)(cod)* + O* → Ir(cod)* + cyclo[C(CH2CH3)(O)CHCHCHCH]* (EtCp is ethylcyclopentadienyl, C7H9) (cod is 1,5-cyclooctadiene, C8H12) on Ir(111)", "what_changes": "the layer that covers the face", "about": "These values are gathered from the members' own records, and the series may have further members that aren't given here. A pair of members is compared in the methods that have both. The methods disagree on it if two put it in opposite orders, each by more than any stated margin, and it's otherwise too close to tell if one is within that margin. Signs are counted likewise. A percentage is null where the mean size is within the margin. Agreement between methods doesn't show that they're right.", "quantities": [{"quantity": "the top above the reactants, in eV", "methods_and_checks": ["Plane-wave PAW DFT. rev-vdW-DF2 made the structures and vibrations, from starts that learned potentials proposed, and r²SCAN+rVV10, optB88-vdW and RPBE are single points on those structures. optB88-vdW is close kin to rev-vdW-DF2, so their agreement shows little. RPBE has no dispersion, so it binds large fragments too weakly, to the slab and to each other. A star marks what is adsorbed. Energies are electronic, with no zero-point energy unless they say so. PET-MAD ran with D3 dispersion. A covered cell keeps its whole layer, and no barrier to getting through that is counted. Against 15 barriers of small molecules on Ru, Rh, Ir and NiAl, derived from measurements (three are those of functionals that match molecular beams, one of them RPBE), the mean absolute error was 0.41 eV (46% of the mean size) in rev-vdW-DF2, 0.50 (55%) in r²SCAN+rVV10, 0.35 (39%) in optB88-vdW and 0.16 (18%) in RPBE. On average rev-vdW-DF2 put the 7 from the gas 0.56 eV (77%) too low, the 5 splittings on the surface 0.29 eV (31%) too low and the 3 recombinations 0.28 eV (22%) too high. In rev-vdW-DF2, 29 differences between them of over 0.2 eV (0.87 on average) were 58% off, and 86% had the right sign. So rev-vdW-DF2 missed our pass mark (0.2 eV and 25%, with differences under 50% off and 85% right in sign). RPBE met it. Trends between faces are barely tested. No measured case had a halogen, a precursor or a large ligand, or was on Mo or a silicide. That check is of clean faces. Among spectators only two values were checked, water's binding among O on Ru and CO's barrier to burning among O on Rh (with 0.44 of a layer, against the measured 0.5), and the mean absolute error was 0.18 eV (20% of the mean size) in rev-vdW-DF2, 0.33 (37%) in r²SCAN+rVV10, 0.18 (21%) in optB88-vdW and 0.27 (30%) in RPBE. These are too few for a pass."], "members": [{"member": "none", "note": "The reactants are still whole on both sides of this saddle, so it only changes how they're bound. ", "rev-vdW-DF2": 0.53, "r²SCAN+rVV10": 0.43, "optB88-vdW": 0.58, "RPBE": 0.96}, {"member": "O*, 8 in the cell, or 5.0 a nm²", "note": "On the lowest proposed path DFT couldn't converge this step's saddle, so the barrier is only an estimate, which may be too high or too low.", "r²SCAN+rVV10": 1.93, "optB88-vdW": 1.95, "RPBE": 2.4}]}]}